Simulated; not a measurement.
{"step": "Ta(N(CH3)2)4(NH2)* + H* → Ta(N(CH3)2)3(NH2)* + HN(CH3)2*", "face": "ε-TaN(10-11)", "about": "Part of a network of reactions for the thermal atomic layer deposition of TaN on itself. The slab was cut from the crystal at rev-vdW-DF2's lattice (a = 5.210, c = 2.913 Å), and is 9.2 Å thick, with its lowest 58% of atoms held and N outermost. In rev-vdW-DF2 it had the lowest surface energy of 12 endings with the film's own formula, of 4 low-index faces that aren't polar, each in its smallest cell. In rev-vdW-DF2's tests of this slab with Cl, CO and an adatom, a finer k-mesh than the energies' moved an energy of adsorption by up to 0.02 eV (0.7%), a wider cell (where the site was the same) by 0.006 eV (0.3%), and more held layers by 0.03 eV (1.1%), where the percentages are of those energies' mean size. Vibrations are taken on a rigid slab, so by the reduced mass the stretch of a bond to one of its N, other than H's, can be a quarter or more too low. The film is taken to be this form of the crystal, though it may grow in another, or be amorphous.", "method": "Plane-wave PAW DFT in our DFT code. rev-vdW-DF2 made the structures and vibrations, from starts that learned potentials proposed, and r²SCAN+rVV10, optB88-vdW and RPBE are single points on those structures. optB88-vdW is close kin to rev-vdW-DF2, so their agreement shows little, and RPBE has no dispersion, so it binds large fragments too weakly. A star marks what is adsorbed. Each fragment is alone in its cell on a clean face, where a film that grows is crowded and rough. Energies are electronic, with no zero-point energy unless they say so. The slab is Ta84N84, with its lowest 98 atoms held, in a cell of 1.96 nm² by 27.5 Å, with a dipole correction. Its k-mesh is 2×2 shifted for structures and 2×2 shifted for energies, which are extrapolated from a Gaussian smearing of 0.2 eV. Each energy had a search for lower electronic states. rev-vdW-DF2's also tested for a magnet, and the other methods have spin only where it found one. Wavenumbers are with the slab held still, so by the reduced mass the stretch of a bond to one of its atoms is too low, by up to about half where that atom is much the lighter. Reactants and products are each at their lowest found, and apart, from runs that aren't among those timed here. Atoms count as bonded within 1.22 times the sum of their covalent radii plus 0.1 Å, and hollows of different stacking aren't told apart.", "search": "The learned potential PET-MAD began 36 scans and 80 guesses with the bonds half made, and refined the lowest. Another learned potential climbed from 32 copies of the lowest tops. DFT tried 2 of the lowest paths, and a lower one may exist. Moves between sites and conformers are taken to be faster than the step. One calculator jumped between all these structures, which is the likely cause of any warning on its trajectory's energy.", "known_errors": ["Against 15 barriers of small molecules on Ru, Rh, Ir and NiAl, derived from measurements (three are those of functionals that match molecular beams, one of them RPBE), the mean absolute error was 0.41 eV (46% of the mean size) in rev-vdW-DF2, 0.50 (55%) in r²SCAN+rVV10, 0.35 (39%) in optB88-vdW and 0.16 (18%) in RPBE. On average rev-vdW-DF2 put the 7 from the gas 0.56 eV (77%) too low, the 5 splittings on the surface 0.29 eV (31%) too low and the 3 recombinations 0.28 eV (22%) too high. In rev-vdW-DF2, 29 differences between them of over 0.2 eV (0.87 on average) were 58% off, and 86% had the right sign. So rev-vdW-DF2 missed our pass mark (0.2 eV and 25%, with differences under 50% off and 85% right in sign). RPBE met it. Trends between faces are barely tested. No measured case had a halogen, a precursor or a large ligand, or was on Mo or a silicide.", "In all 26 whole reactions that were checked against tabulated enthalpies (of metal halides, carbonyls and RuO₄), all four methods put the way from the gaseous precursor to the film too far uphill, by a mean 1.6 to 1.9 eV a molecule (47% to 57% of the mean size). Their spread doesn't show this error, and how it's shared among the steps is unknown.", "A random 162 steps were searched again on PET-MAD alone, about three times as hard and from another seed. In rev-vdW-DF2 its top was over 0.1 eV lower (about 14% of a typical barrier) in 24, and that much higher in 11. Only 10 of the lower ones were converged saddles that lead to the products, and those were at most 0.5 eV lower.", "As a test of the program alone, VASP made r²SCAN+rVV10 single points on the same structures for 1099 steps of smaller fragments without spin. Its barriers differed from our DFT code's by a mean 0.004 eV (0.6% of their mean size), and by at most 0.03."], "outcome": "The top is a saddle that was converged on DFT's forces, with a negative curvature along its mode. DFT relaxations from its two sides gave the structures before and after it. Those could stop at 0.05 eV/Å, so either may be a shelf and no true minimum.", "top_above_the_reactants_eV": {"r²SCAN+rVV10": 3.04, "optB88-vdW": 2.91, "RPBE": 2.76}, "reaction_energy_eV": {"rev-vdW-DF2": -1.45, "r²SCAN+rVV10": -1.48, "optB88-vdW": -1.47, "RPBE": -1.82, "range": "0.37 eV, 24% of their mean size (0.03 eV without RPBE)", "signs": "agree"}, "rates": {"about": "By transition-state theory, at kT/h over the highest in free energy of the top and the two sides, with no tunnelling, diffusion or count of equivalent paths. Where two fragments meet, a constant is per site, and is to be multiplied by both coverages. The adsorbate's atoms vibrate harmonically on a rigid slab, with imaginary modes and those under 50 cm⁻¹ raised to that, which understates the entropy of what is loosely bound.", "°C": [200, 300, 400], "forward": {"rev-vdW-DF2_zero_point_change_to_the_top_eV": -0.03, "rev-vdW-DF2_prefactor_over_the_top_at_300_°C_per_s": "1.3e+13", "log10_rate_constant_per_s": {"rev-vdW-DF2": [-16.9, -11.6, -7.9], "r²SCAN+rVV10": [-19.0, -13.4, -9.4], "optB88-vdW": [-17.6, -12.2, -8.4], "RPBE": [-16.1, -10.9, -7.3], "range": [2.9, 2.5, 2.1], "range_without_RPBE": [2.1, 1.8, 1.5]}}, "backward": {"rev-vdW-DF2_zero_point_change_to_the_top_eV": -0.26, "rev-vdW-DF2_prefactor_over_the_top_at_300_°C_per_s": "8.4e+12", "log10_rate_constant_per_s": {"rev-vdW-DF2": [-30.2, -22.6, -17.3], "r²SCAN+rVV10": [-32.6, -24.6, -19.0], "optB88-vdW": [-31.1, -23.3, -17.9], "RPBE": [-33.3, -25.2, -19.4], "range": [3.1, 2.6, 2.1], "range_without_RPBE": [2.4, 2.0, 1.7]}}}, "in_rev-vdW-DF2": {"apart": {"Ta(N(CH3)2)4(NH2)*": "Ta to 1 N and 2 Ta; N to 1 Ta (×2); N to 2 Ta", "H*": "H to 2 Ta", "Ta(N(CH3)2)3(NH2)*": "Ta to 1 N and 4 Ta; N to 1 Ta (×3)", "HN(CH3)2*": "N to 1 Ta"}, "along_the_path": {"before": {"eV_against_the_top_on_the_structures_mesh": -0.96, "parting_Ta1–N6_Å": 2.17, "forming_N6–H41_Å": 2.51, "bonded": "Ta to 1 N and 2 Ta; N to 1 Ta (×2); C to 1 Ta; H to 1 Ta; N to 2 Ta; H to 1 N"}, "top": {"eV_against_the_top_on_the_structures_mesh": 0.0, "parting_Ta1–N6_Å": 2.58, "forming_N6–H41_Å": 1.39, "bonded": "Ta to 1 N and 2 Ta; N to 1 Ta (×2); N to 2 Ta; H to 1 N and 1 Ta"}, "after": {"eV_against_the_top_on_the_structures_mesh": -0.87, "parting_Ta1–N6_Å": 3.51, "forming_N6–H41_Å": 1.03, "bonded": "Ta to 1 N and 2 Ta; N to 1 Ta (×2); N to 2 Ta; H to 1 Ta"}}, "at_the_top": {"bonds_to_the_slab_Å": {"Ta1–N(s)": [2.04], "Ta1–Ta(s)": [2.98, 3.28], "N6–Ta(s)": [2.35], "N15–Ta(s)": [2.43], "N38–Ta(s)": [2.3, 2.37], "H41–N(s)": [1.34], "H41–Ta(s)": [2.03]}, "own_bonds_Å": {"Ta1–N6": 2.58, "C2–N6": 1.48, "N6–C7": 1.48, "Ta1–N15": 2.13, "C11–N15": 1.48, "N15–C16": 1.47, "Ta1–N24": 2.01, "C20–N24": 1.46, "N24–C25": 1.46, "Ta1–N33": 2.08, "C29–N33": 1.46, "N33–C34": 1.46, "Ta1–N38": 2.29}, "bader_charge_e": 0.09, "bader_charges_e": {"Ta1": 2.39, "C2": 0.27, "N6": -1.15, "C7": 0.3, "C11": 0.26, "N15": -1.16, "C16": 0.28, "C20": 0.31, "N24": -1.12, "C25": 0.33, "C29": 0.33, "N33": -1.13, "C34": 0.33, "N38": -1.35}, "work_function_eV": {"clean": 4.27, "with_it": 3.16}, "d_band_centre_of_the_bonded_atoms_when_clean_eV": 0.94, "largest_move_of_a_slab_atom_Å": 0.21, "wavenumbers_cm-1": "1379i 42 55 59 78 95 101 105 114 116 143 162 188 190 191 210 222 229 232 234 237 244 251 265 268 274 290 305 305 309 313 318 338 351 372 392 400 403 432 471 507 518 519 540 771 834 882 897 929 941 1001 1013 1023 1027 1035 1042 1054 1058 1083 1090 1098 1101 1108 1112 1115 1117 1161 1191 1200 1213 1219 1353 1377 1379 1380 1384 1403 1404 1406 1408 1410 1415 1422 1423 1427 1431 1434 1438 1441 1443 1447 1449 1459 1461 1474 1481 1582 2764 2823 2852 2853 2869 2883 2885 2886 2891 2897 2908 2910 2920 2925 2927 2937 2943 2976 2980 2990 3029 3030 3034 3035 3225 3381", "structure_Å": "Ta1 0.00 0.00 2.01; C2 -3.07 -1.04 2.22; H3 -3.29 -0.12 1.66; H4 -3.96 -1.70 2.17; H5 -2.89 -0.79 3.28; N6 -1.89 -1.72 1.63; C7 -1.67 -2.97 2.40; H8 -2.54 -3.64 2.28; H9 -1.52 -2.75 3.46; H10 -0.80 -3.52 2.02; C11 1.77 2.45 2.02; H12 0.81 2.90 1.70; H13 2.62 3.00 1.56; H14 1.83 2.55 3.12; N15 1.83 1.02 1.61; C16 3.11 0.49 2.06; H17 3.29 -0.54 1.72; H18 3.19 0.50 3.16; H19 3.94 1.15 1.70; C20 -2.04 2.25 2.62; H21 -2.37 1.94 1.62; H22 -1.76 3.32 2.57; H23 -2.89 2.16 3.32; N24 -0.91 1.44 3.08; C25 -0.47 1.94 4.38; H26 0.42 1.40 4.74; H27 -1.27 1.85 5.14; H28 -0.21 3.01 4.30; C29 1.51 -2.06 3.86; H30 2.12 -1.86 4.76; H31 1.10 -3.08 3.97; H32 2.20 -2.05 3.00; N33 0.45 -1.06 3.74; C34 -0.32 -1.09 4.98; H35 0.28 -0.73 5.84; H36 -1.22 -0.46 4.91; H37 -0.64 -2.12 5.23; N38 0.85 -1.78 0.84; H39 0.79 -2.67 1.34; H40 1.85 -1.52 0.88; H41 -2.47 -2.25 0.49; Ta(s) 1.41 0.97 -0.79; Ta(s) -0.96 -1.31 -0.49; N(s) -0.53 0.65 0.16; Ta(s) 1.80 -2.33 -1.26; N(s) -2.88 -2.35 -0.78"}}, "notes": ["Whatever has over nine atoms other than H is in a wider cell than the rest. Each energy is taken against its own cell's clean slab."], "run_times": ["a search for a fragment's poses with the learned potential PET-MAD (208 atoms): 4,496 s on 16 vCPUs (Intel Xeon).", "a search for a step's saddles with the learned potential PET-MAD (209 atoms): 10,271 s on 16 vCPUs (AMD EPYC).", "rev-vdW-DF2 search for a saddle and its ends in our DFT code, with the learned potential PET-MAD choosing the steps (209 atoms): 4,338 s on 16 vCPUs (AMD EPYC).", "rev-vdW-DF2 relaxation of a slab in our DFT code (168 atoms): 202 s on 16 vCPUs (Intel Xeon).", "a run of our DFT code that needed more memory, 2 runs (168 to 209 atoms): 312 to 574 s each on 16 vCPUs (AMD EPYC).", "rev-vdW-DF2 single point on a slab in our DFT code, with a search for lower electronic states, 2 runs (168 to 209 atoms): 813 to 890 s each on 32 vCPUs (AMD EPYC).", "r²SCAN+rVV10 single point on a slab in our DFT code, with a search for lower electronic states, 2 runs (168 to 209 atoms): 717 to 1,000 s each on 16 vCPUs (AMD EPYC, Intel Xeon).", "optB88-vdW single point on a slab in our DFT code, with a search for lower electronic states, 2 runs (168 to 209 atoms): 283 to 496 s each on 16 vCPUs (Intel Xeon).", "RPBE single point on a slab in our DFT code, with a search for lower electronic states, 2 runs (168 to 209 atoms): 186 to 431 s each on 16 vCPUs (AMD EPYC, Intel Xeon).", "rev-vdW-DF2 single point on a slab in our DFT code, with a search for lower electronic states (168 atoms): 192 s on 16 vCPUs (AMD EPYC).", "searches for saddles and their ends with a learned potential, and not DFT (209 atoms): 60 s on one shared H100.", "rev-vdW-DF2 force constants of an adsorbate by finite differences in our DFT code, 7 runs (209 atoms): 3,359 to 6,710 s each on 16 vCPUs (AMD EPYC, Intel Xeon)."]}